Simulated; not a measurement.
{"formula": "Nb2AuC", "space_group": "R3m", "property": "plasma frequency and Fermi velocity", "method": {"name": "r²SCAN", "program": "The DFT code and BoltzTraP2 26.3.1", "known_error": "In our tests on 28 metals, its plasma frequencies missed the measured ones by 13% in the median and were mostly too high, most of all in the magnets Fe and FeSn, at 1.7 and 2.6 times the measured."}, "notes": ["BoltzTraP2 interpolated the bands from 391 irreducible k-points. The sums over the Fermi surface are at 300 K, without spin–orbit coupling. The plasma frequency is Drude's, unscreened. All electrons are taken to have one mean free path λ, which isn't calculated. Correlations that make electrons heavier are left out."], "values": {"plasma_frequency_eV": 4.86, "rms_fermi_velocity_1e5_m_per_s": 4.42, "resistivity_times_mean_free_path_1e-16_ohm_m2": 9.79, "lowest_plasma_frequency_eV": 4.47, "highest_plasma_frequency_eV": 5.04, "resistivity_times_mean_free_path_along_best_axis_1e-16_ohm_m2": 9.0, "resistivity_times_mean_free_path_along_worst_axis_1e-16_ohm_m2": 11.9}, "structure": {"cell": {"a": 3.151, "c": 20.882}, "sites": [["Nb", "3a", 0, 0, 0], ["Nb", "3a", 0, 0, 0.2187], ["Au", "3a", 0, 0, 0.4415], ["C", "3a", 0, 0, 0.6098]], "relaxed_in": "r²SCAN", "starting_structure": "a calculated one from the Alexandria database"}, "ground_state": {"method": "r²SCAN", "program": "dft", "energy_above_hull_meV_per_atom": 28, "magnetic_order": "none"}, "notes_on_the_results": {"notes": ["The plasma frequency is 5.04 eV in the ab plane and 4.47 along c, with a root mean square of 4.86. On their own k-mesh, these sums have 0.69 states per eV and atom at the Fermi level.", "The resistivity times λ is 9.00 × 10⁻¹⁶ Ω m² in the ab plane and 11.9 along c, with a harmonic mean of 9.79.", "The remaining notes are on the crystal's structure and ground state.", "The crystal lies 28 meV per atom above another structure of this formula, one from our own calculations in space group P6_3/mmc."]}, "run_times": {"this_property": ["r²SCAN single point with band energies, 3 runs (4 atoms, 800 k-points): from 8 s (bands at 144 k-points) to 35 s (bands at 320 k-points) on 4 vCPUs, summing to 55 s.", "BoltzTraP2, band interpolation and Boltzmann transport, 2 runs (4 atoms, 3 bands): 5 s (144 irreducible k-points) and 5 s (391 irreducible k-points) on 4 vCPUs (AMD EPYC).", "Together these used 4.3 vCPU-minutes."]}}